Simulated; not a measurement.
{"formula": "AgSnAsS4", "space_group": "Imma", "property": "spin–orbit splittings at the band edges", "method": {"name": "r²SCAN with spin–orbit coupling", "program": "dft", "known_error": "In our tests on 11 semiconductors with no atom heavier than tellurium, r²SCAN's split-off energies were typically 5% under the measured ones (in Carrier and Wei, arXiv:cond-mat/0403409), while its gaps are usually too narrow, and its spin splittings have had only one test against measurement (Sakano et al., arXiv:1205.3005)."}, "notes": ["The bands, and so the gap, were made self-consistent with spin–orbit coupling, with no atom moved.", "The crystal has an inversion, which with time reversal keeps every level twofold, so no band's spins are split.", "Coordinates of k are in the reciprocal axes of the conventional cell.", "The remaining notes are on the crystal's structure and ground state.", "r²SCAN puts Cu's and Ag's filled d levels too high, so such a compound's gap is typically 0.6 to 1.1 eV too narrow, and can close."], "structure": {"cell": {"a": 7.584, "b": 7.677, "c": 10.659}, "sites": [["Ag", "4e", 0, 0.25, 0.6339], ["Sn", "4a", 0, 0, 0], ["As", "4c", 0.25, 0.25, 0.25], ["S", "8h", 0, 0.0196, 0.2384], ["S", "8i", 0.2315, 0.25, 0.0051]], "relaxed_in": "r²SCAN", "starting_structure": "a calculated one from the Alexandria database"}, "values": {"r²SCAN_gap_without_the_coupling_eV": 0.58, "r²SCAN_gap_with_the_coupling_eV": 0.58, "valence_top_at": "near k = (0.36, 0.53, 0.01)", "conduction_bottom_at": "Γ", "valence_spin_splitting_meV": 0, "valence_spin_splitting_coefficient_α_eV_Å": 0, "conduction_spin_splitting_meV": 0, "conduction_spin_splitting_coefficient_α_eV_Å": 0}, "ground_state": {"method": "r²SCAN", "program": "dft", "energy_above_hull_meV_per_atom": 53, "magnetic_order": "none"}, "notes_on_the_results": {"notes": ["Without the coupling, neither edge is a threefold level that lies clear of the other bands, so no split-off energy is given."]}, "run_times": {"this_property": ["r²SCAN+SOC single point with band energies (14 atoms, 48 k-points, with a search for the band edges over many further k-points): 23 s on 16 vCPUs (AMD EPYC)."]}}